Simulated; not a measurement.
{"formula": "CsPaTe2", "space_group": "R-3m", "property": "magnetic ground state among collinear orders", "method": {"name": "r²SCAN+rVV10", "program": "dft", "known_error": "On compounds of Ce, Yb and the actinides in our tests, it told rightly whether a magnet has a net moment or is an antiferromagnet in 29 of 41, and gave moments to 30 of 43 that have no magnetic order. Its competing phases and elements may have used any of our builds. Put on one zero, their energies agreed within 0.13 meV per atom in nine of ten, but about one magnetic run in fifty ended in another state."}, "notes": ["The moments are spins alone, and a site's is that within a sphere whose radius is about 0.4 of its atom's shortest bond.", "The values with spin–orbit coupling rest on a further run, with no atom moved and the spins started along c. All the others leave it out.", "Few compounds of Pa have been made, so a missing competing phase is likelier than usual.", "A partly filled 5f shell has several states in r²SCAN, and a calculation can end in one that is up to 0.1 eV per atom above the lowest, with another gap and another ranking of the magnetic orders. In our tests, r²SCAN's volumes for metals with moments on uranium, plutonium or americium ran from 6% too small to 15% too large.", "DFT can miss strong correlation in the 5f bands of protactinium, so the real states at the Fermi level may be quite different.", "r²SCAN+rVV10 can give a metal moments that are too large, or that the real one lacks, and can choose the wrong order."], "caution": "Some of these results are doubtful; see the notes after them.", "values": {"magnetic_order": "antiferromagnetic", "kind_of_order_is_decided_in_this_method": false, "net_moment_μB_per_formula_unit": 0.0, "site_moments_μB": {"Pa": [1.49, -1.49], "Te": [0.04, -0.04]}, "with_spin_orbit": {"sizes_of_spin_moments_μB": {"Pa": 1.37}}, "without_it_on_the_same_k_points": {"sizes_of_spin_moments_μB": {"Pa": 1.49}}, "list_of_orders": [{"order": "the ground state's order (spins opposed in none of the Pa–Pa pairs at 4.41 Å and all at 9.44 Å)", "energy_meV_per_magnetic_atom": -3.3}, {"order": "parallel spins", "energy_meV_per_magnetic_atom": 0}, {"order": "spins opposed in half of the Pa–Pa pairs at 4.41 Å and half at 9.44 Å", "energy_meV_per_magnetic_atom": 82}, {"order": "spins opposed in all of the Pa–Pa pairs at 4.41 Å and all at 9.44 Å", "energy_meV_per_magnetic_atom": 110}]}, "structure": {"cell": {"a": 4.452, "c": 27.306}, "sites": [["Cs", "3a", 0, 0, 0], ["Pa", "3b", 0, 0, 0.5], ["Te", "6c", 0, 0, 0.2332]], "relaxed_in": "r²SCAN+rVV10", "starting_structure": "a calculated one from the Open Quantum Materials Database"}, "ground_state": {"method": "r²SCAN+rVV10", "program": "dft", "energy_above_hull_meV_per_atom": 26}, "notes_on_the_results": {"notes": ["By their coarse meshes of k-points, the list's energies can be several meV off.", "The moments on protactinium are the spins alone, without the orbital moment, which opposes the spin and is usually as large or larger. The real moments on protactinium, and their order, may be quite different, and in many such metals they vanish.", "The magnetic order is undecided, since the lowest states are too close to rank with confidence. One of them has a net moment of 1.9 μB per formula unit, and the values are for another. Spins are parallel out to 8.90 Å, and opposed in all of the Pa–Pa pairs at 9.46 Å and in all at 10.45 Å. The spins form alternating (001) layers, 9.1 Å apart.", "This is the lowest state found from 16 collinear starts. The list's distances and energies, per Pa, are from rougher runs with fewer k-points, on one structure close to the final one. With the two compared states relaxed and with the full k-points, this state lies 2.2 meV per Pa below parallel spins. The list leaves out further states, from +111 up.", "The starting structure's symmetry leaves electrons in a partly filled degenerate level, so strains that split it were tried too, and led to this state. Parallel spins weren't found with the same distortion, so the small difference between the two may hold more than a coupling of the spins.", "Spin–orbit coupling, which the search of orders leaves out, splits an f shell's levels by itself, so the real crystal may gain nothing by distorting.", "A distortion to a lower symmetry strains the crystal by up to 2.3%, which is averaged out in the structure that is given.", "Spin–orbit coupling takes the ground state's density of states at the Fermi level from 0.41 to 0.50 per eV per atom."]}}